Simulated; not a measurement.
{"formula": "CeBe13", "space_group": "Fm-3c", "property": "a calculation that gave no result", "of": {"calculation": "magnetocrystalline anisotropy", "settings": {"functional": "r2SCAN", "self-consistent": false}}, "method": {"name": "magnetocrystalline anisotropy, for the crystal as relaxed in r²SCAN", "program": "dft"}, "notes": ["The remaining notes are on the crystal's structure and ground state.", "r²SCAN leaves the 4f electron of trivalent Ce at the Fermi level, which can make an insulator a metal. A partly filled 4f shell has several states in r²SCAN, and a calculation can end in one that is up to 0.1 eV per atom above the lowest.", "r²SCAN can give a metal moments that are too large, or that the real one lacks, and can choose the wrong order."], "caution": "The crystal's structure or ground state is in some doubt; see the notes after the results.", "structure": {"cell": {"a": 10.303}, "sites": [["Ce", "8a", 0.25, 0.25, 0.25], ["Be", "8b", 0, 0, 0], ["Be", "96i", 0, 0.1133, 0.1756]], "relaxed_in": "r²SCAN", "starting_structure": "a measured one from the Crystallography Open Database"}, "ground_state": {"method": "r²SCAN", "program": "dft", "energy_above_hull_meV_per_atom": 0, "magnetic_order": "ferromagnetic", "kind_of_order_is_decided_in_this_method": false}, "notes_on_the_results": {"notes": ["No orbital moments are given, since the spins' response to spin–orbit coupling could not be solved. By its cubic symmetry the crystal has no anisotropy of second order.", "The remaining notes are on the crystal's structure and ground state.", "The magnetic order is undecided, since the lowest states are too close to rank with confidence."]}, "run_times": {"this_calculation": ["r²SCAN single point with force-theorem magnetic anisotropy, stopped by an error (56 atoms, 72 k-points, spin-polarised): 2.4 min on 16 vCPUs (AMD EPYC)."]}}